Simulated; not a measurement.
{"formula": "CuSe2O5", "space_group": "Pbcn", "property": "orbital make-up of the electronic states", "method": {"name": "r²SCAN+U (U = 3 eV on Cu), with Löwdin's projections of the states", "program": "our DFT code", "known_error": "In our tests on eleven compounds of Cr to Ni, VASP's U, which acts on other orbitals than our DFT code's, gave the d states 1 to 9 points more of the valence edge, in one made the lowest empty state another band's, and moved the d states' centre up by up to 0.4 eV and the anion's p down by up to 0.6 in the five where those were compared, while another choice of orbitals often changes a share by 10 to 60% of itself."}, "notes": ["Our DFT code projects the states on free atoms' orbitals, made orthogonal by Löwdin's method, and our own script averages over energy, so counts and shares are approximate.", "A shell's centre is the mean energy of the middle 80% of its filled states, over all its element's atoms, and its marks are the means around their 10% and 90% points. Its count includes its share of the bonds, so a formally empty shell has one too.", "What a shell has below the lowest energy that is counted, as in the 2s bands of N, O and F, is left out, so its count can be short.", "Energies are from the valence-band top, and states are counted down to −12 eV. A shell may have gaps between its marks, so its centre is a mean and needn't be a level. Weight in a distant band can pull a mark far out, and the centre too.", "The U lowers the filled states of the shell that it acts on and raises the empty ones, so these figures depend on its size.", "The shares of the highest filled and the lowest empty state are means over any states that are degenerate with them. Those within 0.3 eV can differ, since a flatter band nearby can outweigh that state.", "The rest of the states lies in shells that aren't named, such as most elements' outer s, or in no orbital, as between the atoms. Most metals' empty p shells aren't projected on, so their neighbours' counts and shares take in part of that weight.", "These states are calculated without spin–orbit coupling, which would split Se 4p.", "The remaining notes are on the crystal's structure and ground state.", "In our tests on ten oxides and oxychlorides of divalent Cu, the gap in r²SCAN with a U missed measured ones by 0.4 eV on average, and was from 1.0 too narrow to 0.4 too wide.", "r²SCAN+U can choose the wrong magnetic order, or give one to a crystal that really has none."], "caution": "The crystal's structure or ground state is in some doubt; see the notes after the results.", "values": {"filled_shells": {"Cu 3d": {"electrons_per_atom": 9.1, "centre_eV": -3.61, "lower_mark_eV": -5.7, "upper_mark_eV": -1.5}, "Se 4p": {"electrons_per_atom": 2.0, "centre_eV": -5.17, "lower_mark_eV": -7.2, "upper_mark_eV": -1.5}, "O 2p": {"electrons_per_atom": 4.8, "centre_eV": -3.17, "lower_mark_eV": -6.6, "upper_mark_eV": -0.9}}, "shares_within_0.3_eV_of_the_valence_band_top_percent": {"O 2p": 65, "Cu 3d": 13, "Se 4p": 9, "the rest": 12}, "shares_within_0.3_eV_of_the_conduction_band_bottom_percent": {"Cu 3d": 69, "O 2p": 20, "Se 4p": 5, "the rest": 6}, "shares_of_the_highest_filled_state_percent": {"O 2p": 65, "Se 4p": 11, "Cu 3d": 7, "the rest": 17}, "shares_of_the_lowest_empty_state_percent": {"Cu 3d": 71, "O 2p": 17, "Se 4p": 5, "the rest": 7}}, "structure": {"cell": {"a": 6.706, "b": 10.725, "c": 5.864}, "sites": [["Cu", "4c", 0, 0.0647, 0.25], ["Se", "8d", 0.1281, 0.3459, 0.0172], ["O", "4c", 0, 0.4285, 0.25], ["O", "8d", 0.1594, 0.0657, 0.5289], ["O", "8d", 0.1977, 0.2142, 0.1437]], "relaxed_in": "r²SCAN+U (U = 3 eV on Cu)", "starting_structure": "a calculated one from the Alexandria database"}, "ground_state": {"method": "r²SCAN+U", "program": "our DFT code", "energy_above_hull_meV_per_atom": 21, "magnetic_order": "antiferromagnetic"}, "notes_on_the_results": {"notes": ["The remaining notes are on the crystal's structure and ground state.", "The crystal lies 21 meV per atom above another structure of this formula, a measured one (COD 2211417) in space group C2/c.", "The electrons with a U may settle in several states, and this is the lowest that a search found in this cell."]}, "run_times": {"this_property": ["Our DFT code, r²SCAN+U single point with density of states (64 atoms, 45 k-points, 300-point k-mesh for the density of states, spin-polarised): 18 min on 16 vCPUs (Intel Xeon)."]}}